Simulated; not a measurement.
{"formula": "C18H16BrN", "space_group": "P-1", "property": "band gap under pressure", "method": {"name": "r²SCAN+rVV10, from cells of slightly less and more volume with the shape and atoms relaxed, at 0 K", "program": "dft", "known_error": "In our tests of r²SCAN on nine mostly stiff crystals without moments, the gap's dE/d ln V was on average 1.0 eV from the measured one and its dE/dP 7 meV per GPa, though a soft crystal's error per GPa can be many times that."}, "notes": ["Its molecules, chains or layers are only weakly bound to one another, so the modulus, and any slope per GPa, is rough.", "The remaining notes are on the crystal's structure and ground state.", "In a crystal of molecules, the gap in r²SCAN+rVV10 was typically 35 to 45% narrower than by G₀W₀ in our tests."], "caution": "Some of these results are doubtful; see the notes after them.", "structure": {"cell": {"a": 9.139, "b": 9.524, "c": 9.695, "alpha": 101.68, "beta": 108.52, "gamma": 114.61}, "sites": [["C", "2i", 0.0068, 0.11, 0.2894], ["C", "2i", 0.0128, 0.7253, 0.1851], ["C", "2i", 0.0409, 0.3096, 0.969], ["C", "2i", 0.0539, 0.9972, 0.334], ["C", "2i", 0.0746, 0.1908, 0.7513], ["C", "2i", 0.1304, 0.2829, 0.3733], ["C", "2i", 0.1731, 0.2568, 0.033], ["C", "2i", 0.2233, 0.0599, 0.4563], ["C", "2i", 0.236, 0.2373, 0.9046], ["C", "2i", 0.2443, 0.6338, 0.7413], ["C", "2i", 0.2762, 0.7151, 0.6404], ["C", "2i", 0.2992, 0.3445, 0.4943], ["C", "2i", 0.3034, 0.1149, 0.8945], ["C", "2i", 0.3444, 0.2309, 0.5334], ["C", "2i", 0.3793, 0.6936, 0.8928], ["C", "2i", 0.4195, 0.0854, 0.1562], ["C", "2i", 0.4445, 0.8556, 0.6926], ["C", "2i", 0.4507, 0.1659, 0.0546], ["H", "2i", 0.0101, 0.6377, 0.9615], ["H", "2i", 0.1147, 0.7076, 0.2601], ["H", "2i", 0.0945, 0.3705, 0.3399], ["H", "2i", 0.1045, 0.1371, 0.0444], ["H", "2i", 0.1191, 0.24, 0.6699], ["H", "2i", 0.1144, 0.5229, 0.7023], ["H", "2i", 0.1912, 0.8593, 0.8391], ["H", "2i", 0.1706, 0.6692, 0.5223], ["H", "2i", 0.26, 0.9732, 0.4904], ["H", "2i", 0.2843, 0.3452, 0.1492], ["H", "2i", 0.2879, -0.0226, 0.1184], ["H", "2i", 0.3476, 0.3601, 0.9298], ["H", "2i", 0.3621, 0.1252, 0.8114], ["H", "2i", 0.3526, 0.6299, 0.9708], ["H", "2i", 0.3924, 0.4784, 0.5565], ["H", "2i", 0.4726, 0.9194, 0.6152], ["N", "2i", 0.1537, 0.9455, 0.8392], ["Br", "2i", 0.4211, 0.6895, 0.3062]], "relaxed_in": "r²SCAN+rVV10", "starting_structure": "a measured one from the Crystallography Open Database"}, "values": {"gap_slope_with_pressure_meV_per_GPa": -110, "gap_slope_with_log_volume_eV": 1.22, "least_direct_gap_slope_with_log_volume_eV": 0.96, "hydrostatic_bulk_modulus_GPa": 11.1}, "ground_state": {"method": "r²SCAN+rVV10", "program": "dft", "energy_above_hull_meV_per_atom": 207, "band_gap_eV": 3.13, "magnetic_order": "none"}, "notes_on_the_results": {"notes": ["With 2% less and more volume (steps of 0.02 in ln V), and the shape and atoms relaxed, the pressure changes by +0.24 and −0.20 GPa, which is a bulk modulus of 11.1 GPa. Each 1% of volume changes a by 0.21%, b by 0.37% and c by 0.41%, and the angles too.", "The r²SCAN+rVV10 gap changes by −25 meV when squeezed and by +24 meV when stretched, so dE/d ln V is 1.22 eV and dE/dP is −109.6 meV per GPa.", "The least direct gap changes by −19 meV when squeezed and by +19 meV when stretched, so its dE/d ln V is 0.96 eV and its dE/dP is −86.8 meV per GPa.", "A slope of under 1 eV in the volume is within the method's error, so even its sign is unsure.", "The remaining notes are on the crystal's structure and ground state.", "Its volume ends 7% smaller than in the measured structure from which it began. The calculation leaves out thermal and zero-point expansion."]}, "run_times": {"this_property": ["r²SCAN+rVV10 relaxation in a fixed cell, 11 runs (72 atoms, 4×4×4 k-mesh): from 16 s (1 step) to 4.6 min (10 steps) on 16 vCPUs, summing to 27 min.", "r²SCAN+rVV10 single point with band energies, 3 runs (72 atoms, bands at 64 k-points): from 44 s to 50 s (both of those: 18 k-points) on 16 vCPUs (Intel Xeon), summing to 2.3 min.", "Together these used 7.7 vCPU-hours."]}}